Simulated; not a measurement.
{"formula": "Cs3LaTm2Te6", "space_group": "C2/m", "property": "refractive index and optical absorption", "method": {"name": "r²SCAN+rVV10 by independent particles, moved to HSE06's gap, without excitons, local fields, phonons or spin–orbit coupling", "program": "our DFT code", "known_error": "We have no test with 4f electrons held in the core, and in our tests on 54 other crystals with direct gaps over 1.2 eV, it missed the refractive index measured below the gap by 3% on average."}, "notes": ["The onsets share the error of HSE06's gap. In our tests on six semiconductors with 4f electrons in the core, HSE06's gap was narrower than the measured one, mostly an edge of absorption, by 0.35 eV on average and by up to 0.6.", "Coordinates of k are in the reciprocal axes of the conventional cell.", "The remaining notes are on the crystal's structure and ground state.", "Tm is calculated as trivalent, with its 4f electrons held in the core, so their moment and levels are left out. Its PAW file is pslibrary's, regenerated with an added f projector that was set by agreement with VASP.", "Tm's empty 4f level may really lie below the conduction band, and narrow the gap.", "The gap in r²SCAN+rVV10 is typically 20 to 30% too narrow, by our tests.", "With spin–orbit coupling a gap in r²SCAN+rVV10 is usually too narrow, so it needn't be nearer the real one than the gap without.", "The ground state's values with spin–orbit coupling are our DFT code's without it, plus the changes that VASP finds in r²SCAN, since our DFT code can't add it with our PAW files that hold 4f electrons in the core."], "caution": "Some of these results are doubtful; see the notes after them.", "values": {"refractive_index_at_long_wavelengths": 2.45, "electronic_permittivity": 5.98, "refractive_index_at_589_nm": 2.71, "refractive_index_at_589_nm_by_polarisation": {"perpendicular to the ab plane": 2.59, "along b": 2.78, "along a": 2.78}, "birefringence_at_long_wavelengths": 0.106, "birefringence_at_589_nm": 0.192, "abbe_number": null, "onset_of_direct_absorption_at_1_per_μm_eV": 2.77, "onset_above_band_gap_eV": 0.75, "onset_of_direct_absorption_at_10_per_μm_eV": 2.9, "direct_absorption_at_589_nm_per_μm": 0, "efficiency_of_an_ideal_solar_cell_0.5_μm_thick_by_direct_absorption_percent": 5.7}, "structure": {"cell": {"a": 7.862, "b": 13.616, "c": 9.231, "beta": 106.51}, "sites": [["Cs", "2a", 0, 0, 0], ["Cs", "4g", 0, 0.3386, 0], ["La", "2d", 0, 0.5, 0.5], ["Tm", "4h", 0, 0.1672, 0.5], ["Te", "4i", 0.2151, 0, 0.6902], ["Te", "8j", 0.2385, 0.3259, 0.6926]], "relaxed_in": "r²SCAN+rVV10", "starting_structure": "a calculated one from the Alexandria database"}, "ground_state": {"method": "r²SCAN+rVV10", "program": "our DFT code", "energy_above_hull_meV_per_atom": 7, "magnetic_order_without_4f_moments": "none"}, "notes_on_the_results": {"notes": ["Every transition is moved up by 0.40 eV, which makes the least direct gap 2.57 eV, as in HSE06. The band gap in HSE06 is 2.02 eV, and without phonons nothing is absorbed between the two.", "The transition across r²SCAN+rVV10's least direct gap, at a point near k = (0.5, 0.32, −0.46), is weak: its Kane energy 2|p|²/m is 0.02 eV, as a mean over polarisations. The first transition at that point whose mean Kane energy is 1 eV or more lies 0.28 eV higher.", "The polarisations' onsets lie close together: their spread, from where one reaches 1 per μm to where all do, is 0.04 eV.", "Up to 10 eV, the mean ε₂, smoothed by 0.1 eV, has peaks of 8.9 at 3.3 eV and 8.3 at 5.4 eV.", "The mean index rises by 0.3268 from 656 to 486 nm, for an Abbe number of 5.3, which doesn't count, since the crystal absorbs at or near those wavelengths.", "Sunlight (AM1.5G) offers 14.1 mA/cm² above the band gap of 2.02 eV, of which a film 500 nm thick on a mirror, with no reflection at its front, absorbs 3.7 by direct transitions. With only the radiative loss of a perfect absorber with that gap, a film's efficiency would be 5.7%. With so indirect a gap a real film also absorbs with a phonon's help, as silicon does, and could be far more efficient.", "If p, d or f levels of Te form a band edge, spin–orbit coupling mixes them, which can brighten a weak or forbidden transition, though not one that parity forbids. The 4f electrons of Tm are held in the core, so every transition from or to them is missing, and the real crystal can absorb light below these onsets. r²SCAN+rVV10 misplaces the f levels of La, so the transitions from or to them are unreliable.", "Spin–orbit coupling, which is left out, narrows the least direct gap by an estimated 0.13 eV, and may move the onsets by as much.", "The remaining notes are on the crystal's structure and ground state.", "The ground state's band edges weren't searched for again with spin–orbit coupling, so its gap with that may be too wide."]}, "run_times": {"this_property": ["Our DFT code, HSE06 single point with band energies (12 atoms, 3×3×3 k-mesh, bands at 8 k-points): 2.9 min on 16 vCPUs (AMD EPYC).", "Our DFT code, r²SCAN+rVV10 single point with independent-particle optics (12 atoms, 36 k-points, 180 bands, k·p interpolation between the k-points): 3.2 min on 4 vCPUs (Intel Xeon).", "Our DFT code, r²SCAN+rVV10 single point with independent-particle optics (12 atoms, 36 k-points, 1 k-point for the optics, 49 empty bands): 90 s on 4 vCPUs (Intel Xeon).", "Together these used 65 vCPU-minutes."]}}